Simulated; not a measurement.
{"material": "amorphous Si₅₇Hf₂₉Pb₁₄ oxide", "family": "optical oxide films and glasses", "design": {"base": "Si", "second": "Hf", "second_percent": 29, "third": "Pb", "third_percent": 14, "fourth": null, "fourth_percent": 0}, "nominal_atomic_percent": {"Hf": 10.14, "O": 65.03, "Pb": 4.9, "Si": 19.93}, "method": "One cell of this glass, which learned potentials quenched from the melt and DFT then relaxed. One cell's values scatter about the glass's. Springs kept the hot anions from pairing. So fast a quench leaves more disorder than a real glass has, and the composition may really crystallise or unmix. VASP then calculated the cells in r²SCAN+rVV10 at one k-point, without spin. A cell counts as relaxed if no force is over 0.15 eV/Å. A learned potential proposes how the ions follow a strain or a field, and directions in which it slides are pinned. That can leave one cell's modulus a fifth too high. The moduli are Voigt's averages, an upper bound. Neighbours are counted within 1.32 times the cation's usual distance to its three nearest anions, and their means are over the cations. The mean bond length averages each kind of bond's median. The formation energy is from the elements' crystals and molecules, whose runs had their own cutoff and k-meshes, with no correction. The electrons' responses are plain r²SCAN's. The spectrum is of independent electrons on a finer mesh, with the empty bands raised by HSE06's shift. Tauc's line is fitted where α is 30,000 to 200,000 per cm, and no gap is given where it ends well below the cells' lowest transitions. The index is at 633 nm, from ε∞ in a finite field, with that spectrum's dispersion.", "check_against_measurements": {"summary": "Against measurements on dense films and bulk glasses of oxides and oxynitrides, this method's mean error, and its root-mean-square error in a change, were: density 1% low and 5% (45 cases); Young's modulus 18% low and 21% (29 cases); index 1% high and 3% (34 cases); dielectric constant κ 3% low and 37% (76 cases); Tauc gap 13% low and 23% (31 cases, and 1 with no value). Over amorphous materials of all sorts, they were 1% high and 2% for 50 bond lengths, and 1% high and 13% for 53 coordination numbers. No formation energy or thermal conductivity was compared.", "properties": {"density": {"bar": "met", "least_change_taken_as_resolved": "12%"}, "Young's modulus": {"bar": "missed, with an error in a change of 21% (23% among films), against a bar of 11% and 64% for predicting no change", "least_change_taken_as_resolved": "26%"}, "refractive index": {"bar": "missed, with an error in a change of 4.1% among films, against a bar of 3.5% and 19% for predicting no change", "least_change_taken_as_resolved": "7%"}, "dielectric constant κ": {"bar": "missed, with an error in a change of 37% (45% among films), against a bar of 15% and 90% for predicting no change", "least_change_taken_as_resolved": "57%"}, "Tauc gap": {"bar": "missed, with an error in a change of 23%, against a bar of 9% and 39% for predicting no change", "least_change_taken_as_resolved": "26%"}, "mean bond length": {"bar": "missed, with an error in a change of 2.7% among films, against a bar of 2% and 22% for predicting no change", "least_change_taken_as_resolved": "4%"}, "mean coordination number": {"bar": "missed, with an error in a change of 13% (15% among films), against a bar of 10% and 69% for predicting no change", "least_change_taken_as_resolved": "17%"}}}, "atoms_in_the_cell": {"Hf": 10, "O": 65, "Pb": 5, "Si": 20}, "density_g_per_cm3": 5.256, "youngs_modulus_gpa": 84.017, "mean_coordination": 4.914, "mean_bond_length_angstrom": 1.971, "formation_energy_ev_per_atom": -3.022, "static_dielectric_constant": 9.246, "refractive_index": 1.787, "tauc_gap_ev": 5.166, "bulk_modulus_gpa": 64.254, "shear_modulus_gpa": 32.766, "electronic_dielectric_constant": 3.116, "hse06_gap_between_levels_at_gamma_ev": 5.225, "failures": [], "structure_from_the_learned_potential": {"cubic_cell_side_angstrom": 11.277, "positions_angstrom": {"Hf": [[3.277, 9.608, 6.797], [3.971, 3.829, 3.565], [11.087, 1.047, 6.355], [10.772, 3.51, 1.129], [7.469, 9.855, 0.604], [7.148, 4.861, 5.399], [6.488, 9.328, 5.86], [1.798, 4.26, 6.564], [4.941, 1.081, 2.019], [4.01, 10.857, 10.451]], "O": [[2.493, 3.282, 10.96], [7.767, 5.041, 3.591], [0.743, 9.948, 2.99], [11.006, 9.968, 5.47], [5.674, 4.66, 10.637], [10.225, 5.44, 8.223], [6.952, 1.205, 2.288], [7.478, 5.106, 0.995], [6.096, 5.874, 6.934], [6.062, 8.848, 1.572], [3.25, 0.91, 0.536], [5.606, 11.258, 0.419], [4.964, 1.792, 4.146], [9.145, 8.746, 0.048], [10.456, 7.661, 6.648], [4.643, 7.939, 6.06], [8.761, 5.7, 6.235], [2.857, 0.318, 7.294], [0.715, 1.82, 0.976], [5.119, 5.24, 4.839], [4.35, 9.43, 8.792], [8.249, 7.235, 2.219], [4.854, 1.893, 6.73], [0.259, 5.394, 5.958], [7.541, 2.997, 5.81], [1.034, 0.623, 4.802], [9.893, 5.22, 1.998], [4.9, 10.664, 5.764], [1.783, 7.086, 1.429], [9.035, 1.195, 7.209], [2.633, 3.616, 4.973], [0.95, 4.144, 2.191], [11.269, 11.17, 8.046], [9.541, 1.346, 4.84], [9.211, 2.392, 1.703], [10.539, 4.141, 10.543], [8.378, 9.838, 2.568], [6.591, 8.649, 7.682], [4.445, 1.128, 9.248], [0.535, 2.725, 6.838], [3.533, 5.33, 9.581], [7.124, 2.678, 0.081], [8.812, 7.695, 8.978], [3.27, 5.476, 2.81], [5.525, 7.085, 9.58], [8.568, 9.58, 6.252], [3.27, 5.721, 6.714], [1.953, 10.585, 9.936], [1.675, 9.078, 7.792], [6.969, 0.518, 5.579], [3.908, 7.993, 2.764], [2.961, 3.039, 8.229], [6.615, 9.474, 10.093], [10.916, 6.738, 10.357], [3.121, 2.462, 2.296], [4.263, 6.521, 0.584], [3.587, 9.401, 0.64], [9.566, 8.154, 4.237], [1.239, 4.746, 8.987], [4.494, 10.624, 2.856], [5.402, 3.547, 1.887], [6.974, 8.278, 4.314], [10.955, 9.203, 9.553], [8.446, 0.338, 0.273], [2.343, 9.521, 5.091]], "Pb": [[10.123, 0.275, 2.746], [7.682, 5.799, 8.753], [8.873, 10.542, 8.531], [0.562, 6.01, 3.172], [1.233, 9.231, 0.854]], "Si": [[3.306, 6.777, 1.875], [10.27, 6.048, 6.701], [6.364, 3.984, 0.67], [1.088, 10.305, 4.507], [2.282, 2.167, 0.916], [9.911, 8.041, 10.096], [8.242, 8.41, 3.298], [5.754, 8.639, 9.052], [2.61, 4.018, 9.549], [9.887, 8.815, 5.677], [4.722, 5.951, 10.453], [11.074, 5.297, 9.596], [8.364, 5.637, 2.225], [3.746, 1.539, 7.886], [0.909, 10.047, 8.829], [7.906, 1.644, 1.066], [8.261, 1.552, 5.823], [5.343, 0.973, 5.481], [4.566, 9.26, 1.975], [4.672, 6.258, 6.158]]}}, "structure_relaxed_by_dft": {"cubic_cell_side_angstrom": 11.18, "positions_angstrom": {"Hf": [[3.201, 9.599, 6.699], [4.107, 3.724, 3.594], [10.924, 1.302, 6.51], [10.692, 3.159, 0.81], [7.242, 9.747, 0.691], [7.205, 5.206, 5.292], [6.376, 8.953, 5.652], [1.818, 4.352, 6.533], [4.858, 0.994, 1.951], [3.723, 10.802, 10.38]], "O": [[2.698, 3.249, 10.818], [7.74, 4.611, 3.512], [0.557, 10.416, 2.947], [10.77, 10.179, 5.379], [5.684, 4.938, 10.984], [10.238, 5.561, 8.134], [7.056, 0.678, 1.899], [7.82, 4.626, 0.926], [6.102, 6.059, 6.874], [5.81, 8.522, 1.294], [3.244, 1.018, 0.593], [5.416, 10.988, 0.339], [4.997, 1.732, 4.07], [8.993, 8.667, 0.186], [10.339, 7.91, 6.708], [4.519, 7.894, 5.886], [8.904, 5.869, 6.018], [2.848, 0.342, 7.209], [0.761, 1.607, 0.673], [5.078, 5.25, 4.812], [4.286, 9.394, 8.75], [8.541, 6.777, 2.243], [4.832, 1.917, 6.657], [0.467, 5.714, 5.978], [7.457, 3.45, 6.155], [1.005, 0.956, 4.98], [10.058, 4.61, 2.158], [5.077, 10.574, 5.705], [1.535, 6.963, 1.784], [8.916, 1.483, 7.398], [2.58, 3.749, 4.866], [1.251, 3.754, 1.603], [11.124, 11.154, 8.041], [9.47, 1.889, 5.034], [9.131, 2.03, 1.362], [10.404, 4.04, 10.262], [7.975, 9.386, 2.689], [6.488, 8.681, 7.541], [4.342, 1.149, 9.201], [0.446, 2.991, 7.008], [3.871, 5.096, 9.308], [6.891, 2.512, 11.061], [8.566, 7.442, 9.082], [3.412, 5.237, 2.537], [5.5, 7.088, 9.509], [8.318, 9.523, 5.816], [3.297, 5.722, 6.779], [1.746, 10.426, 9.938], [1.622, 9.047, 7.715], [7.056, 0.947, 5.523], [3.832, 7.807, 2.736], [2.905, 3.034, 8.079], [6.7, 9.395, 9.947], [10.774, 6.666, 10.408], [3.162, 2.379, 2.4], [3.694, 6.629, 0.298], [3.293, 9.384, 0.741], [9.723, 8.06, 4.151], [1.378, 4.894, 9.044], [4.592, 10.408, 2.842], [5.565, 3.274, 1.958], [7.12, 7.468, 4.399], [10.679, 9.076, 9.433], [8.271, 0.203, 10.848], [2.228, 9.719, 5.0]], "Pb": [[9.371, 0.324, 3.206], [7.583, 5.544, 8.752], [8.587, 10.589, 8.62], [0.828, 5.308, 3.243], [0.945, 9.195, 1.032]], "Si": [[3.122, 6.658, 1.829], [10.309, 6.277, 6.671], [6.416, 3.84, 0.713], [0.989, 10.601, 4.48], [2.207, 2.361, 1.007], [9.698, 7.924, 10.117], [8.303, 7.942, 3.321], [5.72, 8.633, 8.964], [2.716, 3.998, 9.439], [9.789, 8.895, 5.552], [4.648, 6.003, 10.374], [11.03, 5.313, 9.52], [8.55, 5.164, 2.252], [3.725, 1.568, 7.804], [0.75, 9.933, 8.765], [7.821, 1.404, 0.633], [8.183, 2.015, 6.048], [5.431, 1.002, 5.45], [4.42, 9.082, 1.904], [4.641, 6.237, 6.119]]}}, "run_times": ["melt and quench on the learned potential PET-MAD-S 1.6 (with VASP's single points, to correct its pressure), 6 runs (100 to 103 atoms): 6,808 to 7,709 s each on 4 vCPUs (AMD EPYC).", "r²SCAN+rVV10 relaxation in VASP, 6 runs (100 to 103 atoms): 456 to 1,922 s each on 16 vCPUs (AMD EPYC, Intel Xeon).", "r²SCAN response to a field in VASP, 4 runs (100 atoms): 865 to 1,629 s each on 16 vCPUs (AMD EPYC, Intel Xeon).", "r²SCAN+rVV10 force constants in VASP, 4 runs (100 atoms): 416 to 871 s each on 16 vCPUs (AMD EPYC, Intel Xeon).", "r²SCAN+rVV10 elastic constants in VASP, 6 runs (100 to 103 atoms): 743 to 2,117 s each on 16 vCPUs (AMD EPYC, Intel Xeon).", "HSE06 levels in VASP, 4 runs (100 atoms): 237 to 289 s each on 16 vCPUs (AMD EPYC).", "r²SCAN optical spectrum in VASP, 4 runs (100 atoms): 438 to 842 s each on 16 vCPUs (AMD EPYC, Intel Xeon).", "r²SCAN response to a field in VASP (again, by damped steps, as the Born charges had missed their sum rule), 2 runs (100 atoms): 1,387 to 2,604 s each on 16 vCPUs (AMD EPYC, Intel Xeon)."]}